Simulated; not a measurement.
{"formula": "Mg2Co5GaSi2", "space_group": "P4/mbm", "property": "plasma frequency and Fermi velocity", "method": {"name": "r²SCAN", "program": "The DFT code and BoltzTraP2 26.3.1", "known_error": "In our tests on 28 metals, its plasma frequencies missed the measured ones by 13% in the median and were mostly too high, most of all in the magnets Fe and FeSn, at 1.7 and 2.6 times the measured."}, "notes": ["BoltzTraP2 interpolated the bands from 2486 irreducible k-points. The sums over the Fermi surface are at 300 K, without spin–orbit coupling. The plasma frequency is Drude's, unscreened. All electrons are taken to have one mean free path λ, which isn't calculated. Correlations that make electrons heavier are left out.", "These are the figures of the magnetic order that is given, and can change much with that order.", "The remaining notes are on the crystal's structure and ground state.", "r²SCAN puts the magnetic metals Cr, Fe and Co too low in energy beside many of their compounds, so one that has been made can seem unstable, most of all where that element is among its competing phases.", "r²SCAN can give a metal moments that are too large, or that the real one lacks, and can choose the wrong order."], "caution": "The crystal's structure or ground state is in some doubt; see the notes after the results.", "structure": {"cell": {"a": 9.159, "c": 3.004}, "sites": [["Mg", "4g", 0.1712, 0.6712, 0], ["Co", "2c", 0, 0.5, 0.5], ["Co", "8j", 0.0698, 0.2023, 0.5], ["Ga", "2a", 0, 0, 0], ["Si", "4g", 0.3722, 0.8722, 0]], "relaxed_in": "r²SCAN", "starting_structure": "a calculated one from the Alexandria database"}, "values": {"plasma_frequency_eV": 2.19, "rms_fermi_velocity_1e5_m_per_s": 2.7, "resistivity_times_mean_free_path_1e-16_ohm_m2": 31.1, "lowest_plasma_frequency_eV": 1.72, "highest_plasma_frequency_eV": 2.92, "resistivity_times_mean_free_path_along_best_axis_1e-16_ohm_m2": 17.9, "resistivity_times_mean_free_path_along_worst_axis_1e-16_ohm_m2": 49.2}, "ground_state": {"method": "r²SCAN", "program": "dft", "energy_above_hull_meV_per_atom": 102, "magnetic_order": "antiferromagnetic", "kind_of_order_is_decided_in_this_method": false}, "notes_on_the_results": {"notes": ["The plasma frequency is 1.72 eV in the ab plane and 2.92 along c, with a root mean square of 2.19. On their own k-mesh, these sums have 0.32 states per eV and atom at the Fermi level.", "The resistivity times λ is 49.2 × 10⁻¹⁶ Ω m² in the ab plane and 17.9 along c, with a harmonic mean of 31.1.", "The remaining notes are on the crystal's structure and ground state.", "The magnetic order is undecided, since the lowest states are too close to rank with confidence."]}, "run_times": {"this_property": ["r²SCAN single point with band energies, 17 runs (20 atoms, 352 k-points, spin-polarised): from 63 s (bands at 355 k-points) to 3.0 min (bands at 320 k-points) on 16 vCPUs (Intel Xeon), summing to 36 min.", "BoltzTraP2, band interpolation and Boltzmann transport, 5 runs (20 atoms, 14 bands): from 3 s (65 irreducible k-points) to 34 s (2,486 irreducible k-points) on 4 vCPUs, summing to 49 s.", "Together these used 9.5 vCPU-hours."]}}